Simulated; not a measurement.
{"formula": "Sr2SnGe", "space_group": "Amm2", "property": "plasma frequency and Fermi velocity", "method": {"name": "r²SCAN", "program": "The DFT code and BoltzTraP2 26.3.1", "known_error": "In our tests on 28 metals, its plasma frequencies missed the measured ones by 13% in the median and were mostly too high, most of all in the magnets Fe and FeSn, at 1.7 and 2.6 times the measured."}, "notes": ["BoltzTraP2 interpolated the bands from 696 irreducible k-points. The sums over the Fermi surface are at 300 K, without spin–orbit coupling. The plasma frequency is Drude's, unscreened. All electrons are taken to have one mean free path λ, which isn't calculated. Correlations that make electrons heavier are left out."], "structure": {"cell": {"a": 4.356, "b": 4.982, "c": 11.752}, "sites": [["Sr", "2a", 0, 0, 0], ["Sr", "2b", 0.5, 0, 0.2734], ["Sn", "2a", 0, 0, 0.7064], ["Ge", "2b", 0.5, 0, 0.5567]], "relaxed_in": "r²SCAN", "starting_structure": "a calculated one from the Open Quantum Materials Database"}, "values": {"plasma_frequency_eV": 2.48, "rms_fermi_velocity_1e5_m_per_s": 5.01, "resistivity_times_mean_free_path_1e-16_ohm_m2": 42.4, "lowest_plasma_frequency_eV": 1.63, "highest_plasma_frequency_eV": 3.05, "resistivity_times_mean_free_path_along_best_axis_1e-16_ohm_m2": 29.4, "resistivity_times_mean_free_path_along_worst_axis_1e-16_ohm_m2": 80.8}, "ground_state": {"method": "r²SCAN", "program": "dft", "energy_above_hull_meV_per_atom": 17, "magnetic_order": "none"}, "notes_on_the_results": {"notes": ["The plasma frequency is 3.05 eV along a, 2.53 along b and 1.63 along c, with a root mean square of 2.48. On their own k-mesh, these sums have 0.30 states per eV and atom at the Fermi level.", "The resistivity times λ is 29.4 × 10⁻¹⁶ Ω m² along a, 41.3 along b and 80.8 along c, with a harmonic mean of 42.4."]}, "run_times": {"this_property": ["r²SCAN single point with band energies, 4 runs (4 atoms, 336 k-points): from 31 s (bands at 106 k-points) to 41 s (bands at 268 k-points) on 4 vCPUs (Intel Xeon), summing to 2.3 min.", "r²SCAN single point with band energies (4 atoms, 336 k-points, bands at 696 k-points): 12 s on 16 vCPUs (AMD EPYC).", "BoltzTraP2, band interpolation and Boltzmann transport, 3 runs (4 atoms, 3 bands): from 3 s (106 irreducible k-points) to 5 s (696 irreducible k-points) on 4 vCPUs (AMD EPYC), summing to 12 s.", "Together these used 13 vCPU-minutes."]}}